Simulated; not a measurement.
{"formula": "NaCl", "space_group": "Fm-3m", "property": "the band gap as a Kohn–Sham gap plus an explicit derivative discontinuity", "method": {"name": "the GLLB-SC potential, starting from the crystal as relaxed in r²SCAN", "program": "GPAW 26.7.0", "run_in": "GLLB-SC", "in_general": "Kuisma and colleagues' potential (2010) models exact exchange, and jumps when an electron is added. It runs self-consistently on the ground state's structure, in any antiferromagnetic order, without spin–orbit coupling. Against measured gaps (Tran and Blaha's list, 2017), at measured cells, ours err by 0.35 eV without bias for 29 common s–p semiconductors. They average 0.8 eV too high for 19 wide-gap insulators, and 0.9 too low for four copper(I) compounds. GPAW gives the levels and the discontinuity, and our own scripts find the band edges. Any check in JDFTx uses pseudopotentials from an atomic solver of our own, since it can't read GPAW's files."}, "values": {"band_gap_in_GLLB-SC_in_eV": 9.51, "excess_of_the_least_direct_gap_over_the_band_gap_in_GLLB-SC_in_eV": 0}, "structure": {"cell": {"a": 5.606}, "sites": [["Na", "4a", 0, 0, 0], ["Cl", "4b", 0.5, 0.5, 0.5]], "relaxed_in": "r²SCAN", "starting_structure": "a measured one from the Crystallography Open Database"}, "notes_on_the_results": {"notes": ["Band gap in GLLB-SC, by GPAW, on the structure that r²SCAN gave: 9.51 eV, direct, at Γ.", "The Kohn–Sham levels lie 6.56 eV apart, and the derivative discontinuity raises the empty ones by 2.96 eV.", "Band gap in r²SCAN itself, by our DFT code in the ground state: 5.97 eV, direct, at Γ."]}, "run_times": {"this_calculation": ["GPAW, GLLB-SC ground state and band-edge search (2 atoms, 6×6×6 k-mesh): 20 s on 16 vCPUs (AMD EPYC)."]}}